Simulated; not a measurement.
{"formula": "CeRhAs", "space_group": "Pnma", "property": "dielectric response", "method": {"name": "PBEsol+U (U = 4 eV on Ce) perturbation theory, at 0 K", "program": "dft", "known_error": "In our tests of PBEsol on magnetic insulators, nearly all with a U, the electronic permittivity was typically 17% above the measured one (17 crystals, whose mean errors ran from 5 to 40%), and the static one typically 15% off, mostly too high, and at worst by about 43% (19, many measured at room temperature)."}, "notes": ["The remaining notes are on the crystal's structure and ground state.", "r²SCAN leaves the 4f electron of trivalent Ce at the Fermi level, which can make an insulator a metal. A partly filled 4f shell has several states in r²SCAN, and a calculation can end in one that is up to 0.1 eV per atom above the lowest.", "In our tests on intermetallic compounds and pnictides of trivalent Ce, HSE06 closed so narrow a gap in about half, and widened it in most others. So the gap in r²SCAN can be too wide as well as too narrow, and the crystal may be a metal.", "r²SCAN can choose the wrong magnetic order, or give one to a crystal that really has none."], "structure": {"cell": {"a": 7.688, "b": 4.431, "c": 7.137}, "sites": [["Ce", "4c", -0.0091, 0.25, 0.2314], ["Rh", "4c", 0.2551, 0.25, 0.557], ["As", "4c", 0.2792, 0.25, 0.9053]], "relaxed_in": "r²SCAN", "starting_structure": "a measured one from the Crystallography Open Database"}, "values": {"static_permittivity": null, "electronic_permittivity": null, "ionic_permittivity": null, "refractive_index": null, "principal_refractive_indices": null, "birefringence": null, "reflectance_below_the_gap": null, "electronic_polarisability_Å3_per_formula_unit": null, "static_permittivity_tensor": null, "electronic_permittivity_tensor": null, "born_charges_e": null, "infrared_active_frequencies_cm-1": null, "permittivity_that_each_adds": null, "other_optical_frequencies_cm-1": null, "highest_polar_longitudinal_frequency_cm-1": null}, "ground_state": {"method": "r²SCAN", "program": "dft", "energy_above_hull_meV_per_atom": 0, "magnetic_order": "antiferromagnetic"}, "notes_on_the_results": {"notes": ["No permittivity is given. In r²SCAN the gap is under 0.3 eV, so the crystal was relaxed again in PBEsol+U, with a U of 4 eV on Ce. These results are for that crystal, and the structure that is given is the one from which it began. The new cell is 3.1% larger, with the space group Cmcm. Any axes, sites and symmetries in these results are that group's. In PBEsol+U the crystal has no gap, so it screens a steady field completely."]}, "run_times": {"this_property": ["r²SCAN+U single point, 3 runs (24 atoms, spin-polarised): from 68 s (3×3×3 k-mesh) to 18 min (180 k-points) on 16 vCPUs (Intel Xeon), summing to 22 min.", "r²SCAN+U single point, 2 runs (24 atoms, 16 k-points, spin-polarised, light settings): 76 s to 1.8 min each on 4 vCPUs (Intel Xeon).", "r²SCAN+U search for the lowest filling of the orbitals, 2 runs (24 atoms, 6 k-points, spin-polarised, light settings): 2.5 to 5.2 min each on 4 vCPUs (Intel Xeon).", "r²SCAN+U relaxation, 3 runs (24 atoms, spin-polarised): from 21 min (90 k-points, 7 steps) to 64 min (180 k-points, 8 steps) on 16 vCPUs (Intel Xeon), summing to 2.1 h.", "PBEsol+U single point, with its SCF unconverged (24 atoms, 3×3×3 k-mesh, spin-polarised): 15 min on 16 vCPUs (Intel Xeon).", "PBEsol+U single point, 2 runs (spin-polarised): 43 s (12 atoms, 360 k-points) and 3.9 min (24 atoms, 3×3×3 k-mesh) on 16 vCPUs (AMD EPYC).", "PBEsol+U single point, 3 runs (24 atoms, spin-polarised): from 52 s (16 k-points, light settings) to 5.0 min (3×3×3 k-mesh) on 4 vCPUs (Intel Xeon), summing to 6.8 min.", "PBEsol+U search for the lowest filling of the orbitals, 2 runs (24 atoms, 6 k-points, spin-polarised, light settings): 2.7 to 5.4 min each on 4 vCPUs (Intel Xeon).", "PBEsol+U relaxation, 2 runs (24 atoms, 90 k-points, spin-polarised): 15 min (9 steps) and 6.4 h (27 steps) on 16 vCPUs (Intel Xeon).", "PBEsol+U relaxation (24 atoms, 180 k-points, spin-polarised, 12 steps): 3.0 h on 32 vCPUs (Intel Xeon).", "PBEsol+U relaxation, with its SCF unconverged, 2 runs (24 atoms, spin-polarised): 14 min (180 k-points) and 14 min (90 k-points, 4 steps) on 16 vCPUs (Intel Xeon).", "PBEsol+U single point with band energies (12 atoms, 360 k-points, bands at 273 k-points, spin-polarised): 1.9 min on 16 vCPUs (Intel Xeon).", "Together these used 256 vCPU-hours."]}}